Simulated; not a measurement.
{"material": "amorphous B₅₇Si₄₃ at 2.421 g/cm³", "nominal_atomic_percent": {"B": 57.0, "Si": 43.0}, "how_its_cells_were_made": "Learned potentials (NEPs) cooled 6 melts of about 100 atoms (starting temperature 2300 to 2600 K) at 5.1 to 5.8 K/ps, at the stated density. Of several coolings of each, the amorphous one of lowest energy was annealed by the learned potential PET-MAD. The amorphous ones were 6 from NEP89. VASP, in r²SCAN+rVV10 without spin, then relaxed each glass's atoms at 0 K. Springs hindered gas molecules from forming while it was hot. The density is an input. So fast a quench leaves far more dangling bonds than a real film has, and the composition may really crystallise or unmix.", "cells": 6, "density": {"method": "It's an input.", "g_per_cm3": 2.42}, "pressure": {"method": "The static pressure at that density, in r²SCAN+rVV10 by our DFT code.", "known_error": "It was within 1.5 GPa of VASP's in 19 films. It depends on the quench, and isn't a prediction of a deposited film's stress.", "gpa": -2.5}, "thermal_conductivity": {"method": "Calculated by the harmonic theory of Allen and Feldman, in r²SCAN+rVV10 without spin, by our plane-wave PAW DFT code. That relaxed each cell's atoms again at its volume, to 0.003 eV/Å, and found its force constants by perturbation theory, at 500 eV and the k-point (¼, ¼, ¼). They were interpolated to 4×4×4 wavevectors. The long-ranged forces of the Born charges are left out in every cell, where the filled and empty levels at that k-point, which may be a defect's, lie within 0.5 eV, and the levels there are smeared by 0.05 eV. A mode's diffusivity sums its couplings to the others by the heat flux, and we gave that sum's delta function a Gaussian's standard deviation of 1.4 to 1.5 meV, which is four spacings of the lower half of the modes. The modes have Bose–Einstein statistics, and the structure is frozen at every temperature. Anharmonicity, the long free paths of sound waves, any electrons' heat and a film's interfaces are left out.", "known_error": "It failed its check, and can read far too low. For 17 films of silicon nitride, silicon and carbon at room temperature, it gave a median 0.7 of the measured value, and 0.4 to 1.0 for eight in ten. It told them apart no better than one constant does. Hydrogenated silicon came out at a third of the measured value, and a bulk diamond-like carbon at under a tenth. Three carbon films read 0.8 to 1.5 at room temperature, and 0.4 to 0.9 at 100 K.", "numerical_tests": "In tests on ten networks' cells, more k-points moved the value at 300 K by 1% or less, and the Born charges' forces by up to 3%. Twice the atoms raised silicon's by 11%. VASP's force constants, with our own sum, agreed within about 1% in one cell.", "cautions": ["Some of these results are doubtful; see the notes after them."], "at_300_k_w_per_m_k": 0.808, "its_standard_error_over_the_cells": 0.009, "by_cell_at_300_k_w_per_m_k": {"1": 0.792, "2": 0.837, "3": 0.784, "4": 0.792, "5": 0.819, "6": 0.826}, "thermal_diffusivity_at_300_k_mm2_per_s": 0.376, "by_temperature_w_per_m_k": {"100 K": 0.403, "150 K": 0.581, "200 K": 0.692, "250 K": 0.763, "300 K": 0.808, "400 K": 0.861, "500 K": 0.889, "600 K": 0.905}, "notes_on_the_results": {"cautions": ["In every cell, halving or doubling the Gaussian changes the value at 100 K by 12 to 18%."]}}, "minimum_thermal_conductivity": {"method": "Cahill and Pohl's formula, for comparison, with the speeds of sound from Voigt's averages of VASP's r²SCAN+rVV10 elastic constants. For those a learned potential proposed how the ions follow a strain.", "known_error": "For 17 films, the value at 300 K was a median 0.75 of the measured one, and 0.55 to 1.5 for eight in ten. It told them apart no better than one constant does.", "longitudinal_and_transverse_speeds_km_per_s": [9.4, 5.59], "at_300_k_w_per_m_k": 1.5, "at_high_temperature_w_per_m_k": 2.1}, "thermodynamics": {"method": "Our harmonic sums over the same r²SCAN+rVV10 modes of our DFT code, at constant volume.", "known_error": "They weren't checked against measurements. They leave out anharmonicity, expansion, the glass transition and the configurational entropy.", "heat_capacity_j_per_g_k": {"100 K": 0.254, "150 K": 0.455, "200 K": 0.63, "250 K": 0.774, "300 K": 0.887, "400 K": 1.04, "500 K": 1.14, "600 K": 1.2}, "vibrational_entropy_at_300_k_j_per_k_and_mole_of_atoms": 13.3, "zero_point_energy_mev_per_atom": 90.2}, "vibrations": {"method": "Our sums over the same harmonic r²SCAN+rVV10 modes and Allen–Feldman diffusivities of our DFT code, with the cells pooled. A participation ratio is 1 where all atoms share a mode's energy equally.", "known_error": "They weren't checked against measurements. In four cells of various glasses, VASP's wavenumbers agreed within about 5 cm⁻¹ (root mean square). So small a cell describes the lowest band poorly, and overstates a localised mode's participation ratio.", "columns": ["per cent of the modes", "their mean diffusivity in mm²/s", "per cent of the conductivity at 300 K", "their mean participation ratio at Γ"], "by_wavenumber_per_cm": {"0 to 100": [1.7, 1.767, 12.5, 0.12], "100 to 200": [11.7, 0.67, 30.6, 0.3], "200 to 300": [14.3, 0.511, 26.5, 0.35], "300 to 400": [14.9, 0.379, 18.5, 0.4], "400 to 500": [14.3, 0.207, 8.5, 0.35], "500 to 600": [10.5, 0.074, 1.9, 0.25], "600 to 700": [9.6, 0.043, 0.8, 0.16], "700 to 800": [9.2, 0.035, 0.5, 0.15], "800 to 900": [7.5, 0.022, 0.2, 0.11], "900 to 1000": [4.8, 0.012, 0.1, 0.07], "1000 to 1100": [1.2, 0.006, 0.0, 0.05], "1100 to 1200": [0.2, 0.0, 0.0, 0.03]}}, "run_times": ["r²SCAN+rVV10 relaxation, perturbation theory and Allen–Feldman sums in our DFT code, 6 runs (98 to 102 atoms): 370 to 474 s each on 16 vCPUs (AMD EPYC)."]}